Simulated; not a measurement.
{"formula": "Cu2Au7", "space_group": "P-62m", "property": "Mössbauer parameters", "of": {"nucleus": "197Au"}, "method": {"name": "r²SCAN", "program": "dft", "known_error": "Those of linear gold(I) were 11 to 38% too small, and those of square-planar gold(III) up to 1.9 mm/s off, most of all where the measured one is near zero."}, "notes": ["Spin–orbit coupling is left out, which can move the gradients at and beside Au. In our tests it moved some heavy elements' by next to nothing, and Bi's in Bi₂Se₃ by over half."], "caution": "Some of these results are doubtful; see the notes after them.", "values": {"sites": {"Au1": {"isomer_shift_mm_per_s": null, "quadrupole_splitting_mm_per_s": 0.15}, "Au2": {"isomer_shift_mm_per_s": null, "quadrupole_splitting_mm_per_s": 0.94, "Vzz_1e21_V_per_m2": 8.38, "asymmetry": 0.58, "Vzz_axis": "at right angles to c"}, "Au3": {"isomer_shift_mm_per_s": null, "quadrupole_splitting_mm_per_s": 1.0, "Vzz_1e21_V_per_m2": 9.38, "asymmetry": 0.18, "Vzz_axis": "at right angles to c"}}}, "structure": {"cell": {"a": 7.75, "c": 2.842}, "sites": [["Cu", "2c", "1/3", "2/3", 0], ["Au", "1b", 0, 0, 0.5], ["Au", "3f", 0.3155, 0, 0], ["Au", "3g", 0.6303, 0, 0.5]], "relaxed_in": "r²SCAN", "starting_structure": "a calculated one from the Alexandria database"}, "ground_state": {"method": "r²SCAN", "program": "dft", "energy_above_hull_meV_per_atom": 45, "magnetic_order": "none"}, "notes_on_the_results": {"notes": ["The parameters are for atoms at rest. Velocities are for the γ ray of 77.3 keV. The splitting has the sign of eQVzz, for the ground level's tabulated quadrupole moment Q of +547 mb (Stone, IAEA, INDC(NDS)-0833, 2021). A site's number counts its element's sites in the structure's order.", "At Au1 the isomer shift comes out as −0.09 mm/s.", "At Au1, a coarser mesh of k-points changes the quadrupole splitting by 0.07 mm/s.", "So its gradient, in 10²¹ V/m², isn't given as a value: Vzz = +1.45 along c (towards a neighbouring Au) and η = 0.", "At Au2 the isomer shift comes out as +0.06 mm/s.", "At Au3 the isomer shift comes out as −0.09 mm/s.", "By Löwdin's projections in the DFT code, Au1's d orbitals hold 9.76 electrons, and dxy + dx²−y² − (dxz + dyz)/2 − dz² is 0.00, with z along the axis of Vzz; Au2's d orbitals hold 9.77 electrons, and dxy + dx²−y² − (dxz + dyz)/2 − dz² is −0.01, with z along the axis of Vzz; Au3's d orbitals hold 9.77 electrons, and dxy + dx²−y² − (dxz + dyz)/2 − dz² is −0.02, with z along the axis of Vzz. These counts move charge from anions to cations, so they compare only between sites with like neighbours, and to about 0.03 electron. A positive imbalance makes Vzz more positive, but uneven p orbitals, which aren't counted, often outweigh it.", "The isomer shift is against a source in Pt, from the density at the nucleus by a straight line that is fitted to the measured shifts of 12 sites. It misses those by nearly a fifth of their range, so the shift isn't given as a value.", "The remaining notes are on the crystal's structure and ground state.", "Another structure of this formula, one from Alexandria in space group P-31m, lies 16 meV per atom below the crystal."]}, "run_times": {"this_property": ["r²SCAN single point with electric field gradients (9 atoms, 3,509 k-points): 2.5 min on 4 vCPUs (Intel Xeon).", "r²SCAN single point with electric field gradients on a coarser k-mesh as a check (9 atoms, 1,782 k-points): 2.2 min on 4 vCPUs (Intel Xeon).", "r²SCAN single point (9 atoms, 833 k-points): 43 s on 4 vCPUs (Intel Xeon).", "Together these used 22 vCPU-minutes."]}}